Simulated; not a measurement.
{"formula": "In8As7P", "space_group": "F-43m", "property": "point defect", "of": {"defect": "Mg on In's site", "site": ["In", "16e", 0.6228, 0.6228, 0.6228]}, "method": {"name": "r²SCAN+rVV10 supercell at one k-point, searched from several starting structures in PBEsol, corrected for its size, and set against HSE06's band edges", "program": "VASP 6.6.1, with our DFT code for the band edges and the permittivity, and pydefect 0.10.1 for the correction", "known_error": "Twenty-four acceptors' levels were 0.26 eV from measured ones on average, and mostly too deep; formation energies were 0.5 eV off for Schottky and Frenkel pairs, nearly all in halides, and a like calculation of neutral oxygen vacancies was 0.8 eV off."}, "notes": ["Only the nearest neighbours are listed, so longer bonds may be left out."], "caution": "The crystal's structure or ground state is in some doubt; see the notes after the results.", "values": {"host_band_gap_eV": 0.53, "stable_charges": [0, -1], "transition_levels": [{"charges": "0/-1", "above_valence_band_eV": 0.03, "below_conduction_band_eV": 0.51, "kind": "shallow acceptor"}], "formation_energy_with_fermi_level_at_valence_band_top_eV": {"0": 0.88, "-1": 0.9}, "formation_energy_with_fermi_level_in_mid_gap_eV": 0.64, "growth_for_these_energies": {"favours_the_defect": "most", "chemical_potentials_from_elements_at_0_K_eV": {"Mg": -1.23, "In": -0.51}, "in_equilibrium_with": ["solid InAs from the Materials Project", "solid Mg₃P₂ from the Materials Project", "solid MgP₄ from the Materials Project"]}}, "structure": {"cell": {"a": 12.114}, "sites": [["In", "16e", 0.1251, 0.1251, 0.1251], ["In", "16e", 0.6228, 0.6228, 0.6228], ["As", "4a", 0, 0, 0], ["As", "24g", 0.5004, 0.25, 0.25], ["P", "4b", 0.5, 0.5, 0.5]], "relaxed_in": "r²SCAN+rVV10", "starting_structure": "an ordered model of a disordered alloy, made by putting other elements into a structure from the Materials Project or the Crystallography Open Database and relaxing it with the learned potential PET-OMat"}, "ground_state": {"method": "r²SCAN+rVV10", "program": "our DFT code", "energy_above_hull_meV_per_atom": 2, "magnetic_order": "none"}, "notes_on_the_results": {"notes": ["Charges from +1 to −1 were calculated, in a supercell of 64 atoms whose images lie 12.1 Å apart. There, at one mean-value k-point, away from Γ, VASP relaxed six defect structures with PBEsol, and then, with r²SCAN+rVV10, the best at each charge that the defect held. A relaxation stops, often at its first step in the second functional, once it is predicted to gain under 4 meV more in the first or 8 meV in the second, and that gain is counted. One that runs out of steps may have up to 50 meV left. The size correction (after Kumagai and Oba) uses a static permittivity of 14.5, from our DFT code's perturbation theory with r²SCAN. That functional gives this crystal a direct gap of only 0.26 eV, so the permittivity is a rough one, from a coarse k-mesh that avoids the points of high symmetry. Of two sites it is on the one that is lowest at a charge of −1, by 0.08 eV in PBEsol. Its other charges were started only there, and on another site its levels may differ.", "Aligned by the mean electrostatic potential, HSE06's valence-band top lies 0.15 eV below r²SCAN+rVV10's, and its conduction-band bottom 0.15 eV above r²SCAN+rVV10's, whose gap is 0.23 eV with the supercell's settings. Unless it is said below, a deep level stays put while those edges move, so its depth changes by that edge's shift.", "The level (0/−1) is shallow: no deeper state of its hole was found by a search that began in PBEsol, and a hydrogen-like model with a calculated band mass of 0.39 free-electron masses binds it by roughly 0.025 eV.", "At a charge of −1, it has 1 P at 2.51 Å and 3 As at 2.58 Å, where In had 1 P at 2.58 Å and 3 As at 2.64 Å.", "These energies put the crystal 2 meV per atom above its competing phases of other formulas, which is within the functional's error, so it is taken as level with them, which narrows the chemical potentials' range or fixes them.", "The remaining notes are on the crystal's structure and ground state.", "In r²SCAN+rVV10, a gap as narrow as this crystal's is often half the real one, or less."]}, "run_times": {"this_property": ["Our DFT code, r²SCAN single point, 2 runs (16 atoms): 9 s (3×3×3 k-mesh) and 18 s (5×5×5 k-mesh) on 4 vCPUs (AMD EPYC).", "Our DFT code, r²SCAN single point with band energies (16 atoms, 4×4×4 k-mesh, bands at 32 k-points): 14 s on 16 vCPUs (AMD EPYC).", "Our DFT code, r²SCAN single point with band energies, 3 runs (16 atoms, 4×4×4 k-mesh): from 13 s (bands at 2 k-points) to 17 s (bands at 4 k-points) on 4 vCPUs (AMD EPYC), summing to 45 s.", "Our DFT code, HSE06 single point (16 atoms, 4×4×4 k-mesh): 1.7 min on 16 vCPUs (AMD EPYC).", "Our DFT code, HSE06 single point with band energies (16 atoms, 4×4×4 k-mesh, bands at 2 k-points): 2.8 min on 16 vCPUs (AMD EPYC).", "Our DFT code, r²SCAN DFPT permittivity and Born charges with their ground state (16 atoms, 3×3×3 k-mesh): 91 s on 16 vCPUs (AMD EPYC).", "Our DFT code, r²SCAN DFPT Γ-point phonons with their ground state (16 atoms, 3×3×3 k-mesh): 12 min on 16 vCPUs (AMD EPYC).", "pydefect, finite-size charge corrections, 5 runs: 2 s each on 4 vCPUs (Intel Xeon), summing to 10 s.", "Its runs, timed or not, include those on the perfect crystal, and any on an element, but not those behind its hull of competing phases."]}}